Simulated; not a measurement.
{"formula": "SrSn2", "space_group": "R-3m", "property": "optical response and colour of a metal", "method": {"name": "r²SCAN", "program": "dft", "known_error": "In our tests on 21 metals, its reflectance near 633 nm missed the measured one by 4 percentage points in the median, but by 19 to 28 in copper, TiN and AuAl₂, and in an earlier test by 38 in VN."}, "notes": ["The spectrum is that of independent particles, without local fields or spin–orbit coupling. The free electrons' damping isn't calculated, but taken as 0.1 eV. The transitions between bands are smeared by 0.1 eV, and their lifetimes, which would smooth peaks and dips, are left out.", "A reflectance is a flat surface's at normal incidence, and the colour is that of its mirror reflection in daylight. They and ε are means over polarisations. The film is free-standing and has that mean ε, and the sunlight is AM1.5G. The sphere is far smaller than the wavelength, and a value for a range is a mean over photon energy.", "The lowest plasmon is taken as the first energy at which ε₁ rises through zero with an ε₂ under 2, or under 5 if that zero is sharp. The strongest peak of energy loss can lie far higher. Over 8 eV ε₁ often grazes zero, so the plasmon can be many eV wide, and another zero could have counted. Its energy hasn't been tested against measurement."], "values": {"unscreened_plasma_energy_of_free_electrons_eV": 1.48, "least_unscreened_plasma_energy_over_polarisations_eV": 1.3, "polarisation_of_plasmon_and_onset": "along c", "lowest_plasmon_eV": 12.14, "interband_onset_eV": 0.94, "reflectance_percent": {"450 nm": 55, "550 nm": 52, "633 nm": 49, "650 nm": 48}, "permittivity_at_633_nm": {"ε1": 21, "ε2": 20}, "interband_ε2": {"0.5 eV": 0.44, "0.75 eV": 2.8, "1 eV": 3.8, "1.25 eV": 4.9, "1.5 eV": 7.5, "2 eV": 21, "3 eV": 15, "5 eV": 5.8}, "colour_CIELAB": {"L*": 77, "a*": -2, "b*": -3, "C*": 4}, "sunlight_absorbed_by_an_opaque_piece_percent": 54, "daylight_through_a_10_nm_film_percent": 16, "width_of_hyperbolic_range_eV": 0.07, "absorption_of_a_small_sphere_in_water_um2_per_um3": {"400 to 700 nm": 9.7, "700 to 1350 nm": 1.6}, "mean_interband_ε2_from_800_to_2500_nm": 4.0}, "structure": {"cell": {"a": 4.529, "c": 17.528}, "sites": [["Sr", "3a", 0, 0, 0], ["Sn", "6c", 0, 0, 0.2041]], "relaxed_in": "r²SCAN", "starting_structure": "a guess, made by putting other elements into a known structure and scaling its cell"}, "ground_state": {"method": "r²SCAN", "program": "dft", "energy_above_hull_meV_per_atom": 0, "magnetic_order": "none"}, "notes_on_the_results": {"notes": ["The free electrons' plasma energy is 1.48 eV (1.3 across c and 1.8 along c). The plasmon is given for light polarised along c, where the crystal conducts best. That polarisation's ε₁ first rises through zero at 0.47 eV, but with an ε₂ of 3.1 that is too damped to count as a plasmon. With such a loss a zero counts only if its width is under a fifth of its energy, and this one's width is 0.10 eV, which depends on the assumed damping. The lowest zero that is sharp, or has little loss, is the plasmon at 12.14 eV.", "Up to 8 eV, the mean ε₂ of the transitions between bands has a local peak of 28 at 2.4 eV. For light polarised along c, the ε₂ of the transitions between bands first reaches 1 at 0.94 eV. A clear window, in which it stays under 1 just above the plasmon, is looked for only where the plasmon lies under 5 eV.", "At 633 nm, by axis, ε is 25 + 23i across c and 13 + 13i along c. Depending on the polarisation, it reflects 53% across c and 41% along c, a contrast of 11 points by the unrounded values.", "The absorption of a small sphere of it in water has no strong, clear peak between 0.5 and 5 eV, but rises to 92 μm² per μm³ by 5 eV. The sphere's plasmon needs ε₁ near −3.5 and a small ε₂.", "From 0.33 eV to 0.40 eV the crystal is hyperbolic: ε₁ is negative for one polarisation and positive for another, and in both larger in size than ε₂. The loss matters least at 0.35 eV, where ε is 6.6 + 3.8i across c and −10 + 6.9i along c. Its lower end is set by the positive ε₁, and just beyond it ε is 4.1 + 4.8i across c. Its upper end is set by the negative ε₁, and just beyond it ε is −3.9 + 4.4i along c."]}, "run_times": {"this_property": ["r²SCAN single point with independent-particle optics (3 atoms, 675 k-points, 34 empty bands): 3.7 min on 4 vCPUs (AMD EPYC)."]}}